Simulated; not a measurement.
{"material": "amorphous Zr₇₇Nb₂₃ oxide", "family": "optical oxide films and glasses", "design": {"base": "Zr", "second": "Nb", "second_percent": 23, "third": null, "third_percent": 0, "fourth": null, "fourth_percent": 0}, "nominal_atomic_percent": {"Nb": 7.38, "O": 67.9, "Zr": 24.72}, "method": "One cell of this glass, which learned potentials quenched from the melt and DFT then relaxed. One cell's values scatter about the glass's. Springs kept the hot anions from pairing. So fast a quench leaves more disorder than a real glass has, and the composition may really crystallise or unmix. VASP then calculated the cells in r²SCAN+rVV10 at one k-point, without spin. A cell counts as relaxed if no force is over 0.15 eV/Å. A learned potential proposes how the ions follow a strain or a field, and directions in which it slides are pinned. That can leave one cell's modulus a fifth too high. The moduli are Voigt's averages, an upper bound. Neighbours are counted within 1.32 times the cation's usual distance to its three nearest anions, and their means are over the cations. The mean bond length averages each kind of bond's median. The formation energy is from the elements' crystals and molecules, whose runs had their own cutoff and k-meshes, with no correction. The electrons' responses are plain r²SCAN's. The spectrum is of independent electrons on a finer mesh, with the empty bands raised by HSE06's shift. Tauc's line is fitted where α is 30,000 to 200,000 per cm, and no gap is given where it ends well below the cells' lowest transitions. The index is at 633 nm, from ε∞ in a finite field, with that spectrum's dispersion.", "check_against_measurements": {"summary": "Against measurements on dense films and bulk glasses of oxides and oxynitrides, this method's mean error, and its root-mean-square error in a change, were: density 1% low and 5% (45 cases); Young's modulus 18% low and 21% (29 cases); index 1% high and 3% (34 cases); dielectric constant κ 3% low and 37% (76 cases); Tauc gap 13% low and 23% (31 cases, and 1 with no value). Over amorphous materials of all sorts, they were 1% high and 2% for 50 bond lengths, and 1% high and 13% for 53 coordination numbers. No formation energy or thermal conductivity was compared.", "properties": {"density": {"bar": "met", "least_change_taken_as_resolved": "12%"}, "Young's modulus": {"bar": "missed, with an error in a change of 21% (23% among films), against a bar of 11% and 64% for predicting no change", "least_change_taken_as_resolved": "26%"}, "refractive index": {"bar": "missed, with an error in a change of 4.1% among films, against a bar of 3.5% and 19% for predicting no change", "least_change_taken_as_resolved": "7%"}, "dielectric constant κ": {"bar": "missed, with an error in a change of 37% (45% among films), against a bar of 15% and 90% for predicting no change", "least_change_taken_as_resolved": "57%"}, "Tauc gap": {"bar": "missed, with an error in a change of 23%, against a bar of 9% and 39% for predicting no change", "least_change_taken_as_resolved": "26%"}, "mean bond length": {"bar": "missed, with an error in a change of 2.7% among films, against a bar of 2% and 22% for predicting no change", "least_change_taken_as_resolved": "4%"}, "mean coordination number": {"bar": "missed, with an error in a change of 13% (15% among films), against a bar of 10% and 69% for predicting no change", "least_change_taken_as_resolved": "17%"}}}, "known_limit": "In the comparison with measurements, five of nine films with much La or Zr had a calculated κ of 1.6 to 1.8 times the measured one, though two of LaLuO₃ had a third too little. So a rise in κ that comes from adding either may not be real.", "atoms_in_the_cell": {"Nb": 8, "O": 70, "Zr": 25}, "density_g_per_cm3": 5.429, "youngs_modulus_gpa": 143.328, "mean_coordination": 6.485, "mean_bond_length_angstrom": 2.101, "formation_energy_ev_per_atom": -3.451, "static_dielectric_constant": 23.08, "refractive_index": 2.242, "tauc_gap_ev": 4.516, "bulk_modulus_gpa": 137.921, "shear_modulus_gpa": 54.013, "electronic_dielectric_constant": 4.822, "hse06_gap_between_levels_at_gamma_ev": 4.444, "failures": [], "structure_from_the_learned_potential": {"cubic_cell_side_angstrom": 10.893, "positions_angstrom": {"Nb": [[9.309, 6.184, 2.438], [1.984, 4.277, 9.262], [4.849, 7.893, 6.456], [6.5, 7.138, 10.384], [3.062, 1.587, 0.643], [8.662, 10.237, 3.146], [9.811, 8.755, 9.204], [8.007, 3.714, 10.397]], "O": [[4.17, 0.011, 1.234], [6.467, 3.68, 8.99], [8.749, 3.823, 6.719], [0.658, 4.584, 5.002], [8.283, 2.194, 9.066], [3.482, 5.684, 9.223], [7.06, 2.566, 5.156], [8.816, 5.032, 9.427], [3.097, 1.206, 9.81], [10.338, 9.728, 2.447], [3.734, 4.905, 1.902], [5.666, 3.994, 3.713], [7.124, 5.881, 3.026], [2.89, 7.098, 0.626], [4.799, 2.546, 1.192], [8.395, 1.104, 2.418], [1.2, 2.237, 5.856], [8.975, 0.168, 4.906], [7.754, 9.001, 4.507], [0.698, 3.818, 2.265], [9.143, 4.87, 1.123], [9.649, 2.564, 0.126], [3.666, 0.891, 5.495], [6.522, 0.503, 10.593], [10.648, 10.515, 9.805], [7.039, 9.907, 2.164], [6.468, 4.768, 6.62], [5.601, 7.347, 1.272], [1.326, 7.424, 5.642], [0.517, 3.038, 8.749], [8.805, 7.805, 7.626], [9.125, 4.338, 3.597], [5.352, 8.724, 10.094], [1.242, 0.94, 0.85], [3.454, 3.25, 8.489], [2.301, 6.389, 3.497], [7.275, 3.03, 1.307], [1.123, 5.716, 10.216], [2.742, 1.495, 2.987], [10.117, 7.314, 4.089], [1.723, 4.839, 7.332], [6.629, 5.272, 0.127], [2.393, 9.289, 10.489], [1.655, 0.138, 7.346], [8.121, 7.904, 10.141], [5.665, 7.325, 4.918], [6.191, 6.41, 8.622], [10.663, 8.245, 10.766], [1.462, 10.014, 4.735], [5.365, 0.847, 3.511], [4.107, 6.037, 6.569], [2.166, 9.282, 2.263], [3.712, 9.089, 5.57], [0.264, 6.671, 1.967], [5.094, 2.606, 6.884], [10.712, 1.761, 3.722], [10.308, 9.468, 6.381], [8.462, 10.098, 8.652], [4.642, 8.974, 3.014], [0.609, 8.161, 8.289], [3.266, 3.748, 4.803], [4.638, 10.893, 8.145], [8.409, 7.724, 2.042], [6.319, 8.842, 7.183], [8.331, 6.274, 5.635], [10.248, 5.679, 7.313], [7.053, 0.479, 7.109], [3.254, 8.162, 7.911], [2.34, 3.525, 0.123], [9.974, 1.489, 7.156]], "Zr": [[0.794, 9.903, 0.73], [7.42, 4.624, 4.709], [7.203, 2.499, 7.22], [1.079, 7.968, 3.533], [1.556, 2.869, 3.873], [6.292, 10.31, 8.993], [2.438, 5.492, 5.412], [6.5, 7.946, 3.125], [4.904, 4.658, 8.023], [3.529, 10.613, 3.764], [2.205, 7.438, 9.58], [1.869, 9.164, 6.758], [9.643, 2.892, 2.202], [10.848, 3.729, 6.755], [3.386, 1.318, 7.577], [5.593, 4.463, 1.777], [8.082, 5.708, 7.616], [6.3, 1.063, 1.592], [0.045, 0.562, 5.55], [1.903, 5.388, 1.392], [10.161, 7.237, 6.116], [8.16, 9.808, 6.465], [10.137, 1.486, 9.201], [3.999, 8.787, 1.045], [4.996, 2.387, 4.806]]}}, "structure_relaxed_by_dft": {"cubic_cell_side_angstrom": 10.822, "positions_angstrom": {"Nb": [[9.244, 6.148, 2.443], [1.926, 4.26, 9.198], [4.805, 7.847, 6.473], [6.479, 7.089, 10.344], [3.064, 1.628, 0.655], [8.602, 9.98, 3.033], [9.734, 8.667, 9.159], [7.963, 3.69, 10.328]], "O": [[4.176, 0.021, 1.265], [6.423, 3.673, 8.956], [8.688, 3.815, 6.648], [0.642, 4.585, 4.949], [8.208, 2.169, 8.999], [3.419, 5.662, 9.193], [7.029, 2.54, 5.103], [8.784, 5.001, 9.37], [3.098, 1.189, 9.761], [10.374, 9.584, 2.424], [3.702, 4.857, 1.923], [5.615, 4.01, 3.729], [7.105, 5.843, 2.978], [2.842, 7.076, 0.637], [4.822, 2.544, 1.174], [8.428, 0.933, 2.266], [1.181, 2.218, 5.801], [8.913, 0.093, 4.751], [7.624, 8.912, 4.488], [0.67, 3.804, 2.238], [9.082, 4.893, 1.087], [9.616, 2.545, 0.089], [3.606, 0.902, 5.466], [6.467, 0.545, 10.496], [10.54, 10.416, 9.802], [6.907, 9.795, 2.123], [6.42, 4.732, 6.587], [5.546, 7.252, 1.265], [1.342, 7.403, 5.592], [0.507, 2.976, 8.666], [8.738, 7.761, 7.596], [9.086, 4.325, 3.56], [5.36, 8.677, 10.042], [1.244, 0.971, 0.868], [3.416, 3.227, 8.472], [2.275, 6.365, 3.45], [7.312, 3.011, 1.362], [1.065, 5.663, 10.178], [2.777, 1.546, 2.944], [10.049, 7.3, 4.087], [1.712, 4.8, 7.278], [6.586, 5.226, 0.122], [2.431, 9.271, 10.395], [1.586, 0.158, 7.349], [8.136, 7.845, 10.141], [5.59, 7.198, 4.936], [6.139, 6.41, 8.576], [10.782, 8.126, 10.619], [1.469, 9.968, 4.689], [5.357, 0.82, 3.517], [4.058, 5.985, 6.567], [2.196, 9.269, 2.243], [3.714, 9.049, 5.549], [0.235, 6.66, 1.959], [5.049, 2.594, 6.853], [10.633, 1.748, 3.669], [10.241, 9.413, 6.309], [8.424, 10.054, 8.595], [4.58, 8.867, 3.027], [0.569, 8.095, 8.156], [3.233, 3.734, 4.781], [4.568, 10.779, 8.056], [8.378, 7.807, 2.157], [6.308, 8.784, 7.138], [8.283, 6.253, 5.605], [10.187, 5.636, 7.298], [6.983, 0.482, 7.043], [3.223, 8.105, 7.876], [2.339, 3.512, 0.134], [9.838, 1.453, 7.051]], "Zr": [[0.826, 9.864, 0.723], [7.38, 4.594, 4.695], [7.156, 2.494, 7.167], [1.058, 7.975, 3.498], [1.543, 2.871, 3.839], [6.246, 10.257, 8.907], [2.433, 5.495, 5.358], [6.389, 7.851, 3.155], [4.843, 4.63, 7.992], [3.519, 10.548, 3.72], [2.111, 7.414, 9.544], [1.865, 9.138, 6.709], [9.561, 2.829, 2.162], [10.773, 3.702, 6.692], [3.327, 1.324, 7.545], [5.562, 4.442, 1.788], [8.024, 5.685, 7.572], [6.295, 1.013, 1.59], [0.014, 0.549, 5.453], [1.879, 5.364, 1.402], [10.12, 7.2, 6.105], [8.1, 9.766, 6.376], [10.045, 1.426, 9.106], [3.991, 8.745, 1.028], [4.945, 2.372, 4.779]]}}, "run_times": ["melt and quench on the learned potential PET-MAD-S 1.6 (with VASP's single points, to correct its pressure), 6 runs (96 to 103 atoms): 3,291 to 3,899 s each on 4 vCPUs (Intel Xeon).", "r²SCAN+rVV10 relaxation in VASP, 6 runs (96 to 103 atoms): 432 to 1,715 s each on 16 vCPUs (AMD EPYC, Intel Xeon).", "r²SCAN response to a field in VASP, 4 runs (96 to 103 atoms): 1,439 to 2,934 s each on 16 vCPUs (AMD EPYC, Intel Xeon).", "r²SCAN+rVV10 force constants in VASP, 4 runs (96 to 103 atoms): 438 to 722 s each on 16 vCPUs (AMD EPYC, Intel Xeon).", "r²SCAN+rVV10 elastic constants in VASP, 6 runs (96 to 103 atoms): 665 to 2,052 s each on 16 vCPUs (AMD EPYC, Intel Xeon).", "HSE06 levels in VASP, 4 runs (96 to 103 atoms): 177 to 449 s each on 16 vCPUs (AMD EPYC, Intel Xeon).", "r²SCAN optical spectrum in VASP, 4 runs (96 to 103 atoms): 866 to 1,188 s each on 16 vCPUs (AMD EPYC)."]}